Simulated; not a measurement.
{"formula": "Sn2SeS", "space_group": "Pmc2_1", "property": "one free layer's structure and bands, and the energy to peel it off the crystal", "method": {"name": "r²SCAN+rVV10, with HSE06 for the gap that is marked so", "program": "dft", "known_error": "In our tests its exfoliation energies lay within the wide scatter of measurements for three crystals and 35% under the one measurement for a fourth, the gaps of 11 monolayers were on average a fifth narrower than tunnelling spectra give on a substrate (which itself narrows them), and the ionisation energies of three dichalcogenides were within 0.15 eV of the usual values on a substrate, so that with the narrow gaps their affinities came out 0.4 to 0.6 eV too large, while wide-gap BN's ionisation energy was 1.5 eV too small. Those tests were all without HSE06."}, "notes": ["X lies along the layer's a, and Y along its b.", "The layer is polar, so its ionisation energies and affinities are for its lower face and then its upper one, by the heights in its structure.", "The layer's other figures leave out spin–orbit coupling.", "The layer was relaxed with about 14 Å of vacuum between its images, keeping its symmetry, and wasn't tested for distortions or unstable vibrations. Its cell is converged to about 0.3% by its stress, with any steps made between relaxations in fixed cells.", "The space group and the ground state are the bulk crystal's, as are the sizes of the errors in the later notes, though their warnings about the method hold for the layer too."], "caution": "Some of these results are doubtful; see the notes after them.", "values": {"exfoliation_energy_meV_per_Å2": 32.1, "exfoliation_energy_meV_per_atom": 147, "layer_band_gap_eV": 1.57, "layer_gap_is_direct": false, "layer_least_direct_gap_eV": 1.84, "layer_valence_top_at": "a point 0.8 of the way from Γ to Y", "layer_conduction_bottom_at": "a point 0.8 of the way from Γ to X", "layer_band_gap_hse06_eV": 1.83, "layer_band_gap_with_spin_orbit_eV": 1.45, "layer_ionisation_energy_eV": [4.78, 4.77], "layer_electron_affinity_eV": [3.21, 3.2], "layer_step_in_vacuum_level_eV": 0.01, "layer_magnetic_order": "none", "layer_thickness_between_outermost_nuclei_Å": 2.95, "layer_strain_when_freed_percent": {"least": -1.7, "greatest": 0.5}, "layer_spacing_in_the_crystal_Å": 5.67, "shortest_contact_between_layers_Å": 3.34}, "structure": {"free_layer": {"layer_group_in_its_standard_setting": "pm11", "cell": {"a": 4.056, "b": 4.459, "gamma": 90.0}, "columns": ["element", "x", "y", "height_Å"], "atoms": [["Sn", 0.5, 0.7301, -1.473], ["Sn", 0.0, 0.1927, 1.473], ["Se", 0.0, 0.3057, -1.171], ["S", 0.5, 0.8095, 1.072]], "relaxed_in": "r²SCAN+rVV10"}, "bulk_crystal": {"cell": {"a": 4.034, "b": 4.538, "c": 11.339}, "sites": [["Sn", "2a", 0, 0.1071, 0], ["Sn", "2b", 0.5, 0.3547, 0.2362], ["Se", "2a", 0, 0.2367, 0.7602], ["S", "2b", 0.5, 0.2631, 0.4642]], "relaxed_in": "r²SCAN+rVV10", "starting_structure": "a calculated one from the Materials Project"}}, "ground_state": {"method": "r²SCAN+rVV10", "program": "dft", "energy_above_hull_meV_per_atom": 5, "magnetic_order": "none"}, "notes_on_the_results": {"notes": ["Where the edges lie is less sure than the gap, since other valleys may come close.", "In HSE06, by the DFT code, at the same positions and without spin–orbit coupling or a dipole correction, the layer's gap is 1.83 eV, indirect by 0.27 eV. The crystal's gap in HSE06 is 0.89 eV.", "In the DFT code's r²SCAN+rVV10, with no dipole correction, the layer's gap is 1.45 eV with spin–orbit coupling and 1.57 eV without.", "The shortest contact between the crystal's layers is Sn–Se, which may be partly a chemical bond, unlike those in the van der Waals crystals of our tests.", "The remaining notes are on the crystal's structure and ground state.", "At its size, the gap in r²SCAN+rVV10 is typically 20 to 40% too narrow, by our tests, and can be under half the real one."]}, "run_times": {"this_property": ["r²SCAN+rVV10 single point, 9 runs: from 8 s (4 atoms, 24 k-points, cell with vacuum) to 41 s (8 atoms, 224 k-points) on 4 vCPUs (AMD EPYC), summing to 3.7 min.", "r²SCAN+rVV10 single point (8 atoms, 224 k-points): 12 s on 16 vCPUs (AMD EPYC).", "r²SCAN+rVV10 relaxation in a fixed cell, 4 runs (4 atoms, 56 k-points, cell with vacuum): from 19 s to 22 s (both of those: 5 steps) on 4 vCPUs (AMD EPYC), summing to 84 s.", "r²SCAN+rVV10 single point with band energies, 8 runs (4 atoms, 30 k-points, cell with vacuum): from 12 s (bands at 19 k-points) to 19 s (bands at 49 k-points) on 4 vCPUs (AMD EPYC), summing to 2.2 min.", "HSE06 single point with band energies, 2 runs (bands at 8 k-points): 19 s (4 atoms, 36 k-points) and 23 s (8 atoms, 72 k-points) on 16 vCPUs (AMD EPYC).", "r²SCAN+rVV10+SOC single point with band energies, 2 runs (4 atoms, 24 k-points, cell with vacuum): 7 s (with a search for the band edges over many further k-points) and 8 s (bands at 14 k-points) on 16 vCPUs (AMD EPYC).", "Together these used 48 vCPU-minutes."]}}